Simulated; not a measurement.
{"formula": "NbSe2I2", "space_group": "C2/m", "property": "spin–orbit splittings at the band edges", "method": {"name": "r²SCAN with spin–orbit coupling", "program": "dft", "known_error": "In our tests on 11 semiconductors with no atom heavier than tellurium, r²SCAN's split-off energies were typically 5% under the measured ones (in Carrier and Wei, arXiv:cond-mat/0403409), while its gaps are usually too narrow, and its spin splittings have had only one test against measurement (Sakano et al., arXiv:1205.3005)."}, "notes": ["The bands, and so the gap, were made self-consistent with spin–orbit coupling, with no atom moved.", "The crystal has an inversion, which with time reversal keeps every level twofold, so no band's spins are split.", "Coordinates of k are in the reciprocal axes of the conventional cell.", "The remaining notes are on the crystal's structure and ground state.", "The gap in r²SCAN+rVV10 is typically 20 to 30% too narrow, by our tests."], "structure": {"cell": {"a": 7.169, "b": 12.065, "c": 7.447, "beta": 109.97}, "sites": [["Nb", "4g", 0, 0.1211, 0], ["Se", "4i", 0.127, 0, 0.3131], ["Se", "4i", 0.3214, 0, 0.1247], ["I", "8j", 0.2352, 0.2031, 0.764]], "relaxed_in": "r²SCAN+rVV10", "starting_structure": "a calculated one from the Materials Project"}, "values": {"r²SCAN_gap_without_the_coupling_eV": 1.17, "r²SCAN_gap_with_the_coupling_eV": 1.16, "valence_top_at": "near k = (0, 0.54, 0.5)", "conduction_bottom_at": "zone-boundary point k = (0, 1, 0.5)", "valence_spin_splitting_meV": 0, "valence_spin_splitting_coefficient_α_eV_Å": 0, "conduction_spin_splitting_meV": 0, "conduction_spin_splitting_coefficient_α_eV_Å": 0}, "ground_state": {"method": "r²SCAN+rVV10", "program": "dft", "energy_above_hull_meV_per_atom": 0, "magnetic_order": "none"}, "notes_on_the_results": {"notes": ["Without the coupling, neither edge is a threefold level that lies clear of the other bands, so no split-off energy is given."]}, "run_times": {"this_property": ["r²SCAN single point, 2 runs (10 atoms): 12 s (32 k-points) and 25 s (135 k-points) on 4 vCPUs (Intel Xeon).", "r²SCAN single point with band energies, 3 runs (10 atoms, 32 k-points): from 18 s (bands at 58 k-points) to 34 s (bands at 54 k-points) on 4 vCPUs, summing to 80 s.", "r²SCAN+SOC single point with band energies (10 atoms, 32 k-points, with a search for the band edges over many further k-points): 15 s on 16 vCPUs (AMD EPYC).", "Together these used 12 vCPU-minutes."]}}